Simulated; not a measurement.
{"formula": "CrNiP2", "space_group": "Pmc2_1", "property": "orbital make-up of the electronic states", "method": {"name": "r²SCAN, with Löwdin's projections of the states", "program": "our DFT code", "known_error": "In our tests on 61 crystals, our DFT code and VASP agreed within 0.05 eV on a centre and 1 point on a share nine times in ten, but another choice of orbitals often changes a share by 10 to 60% of itself, and typically moves a centre by 0.1 eV, or by 0.3 for an early metal's d and 0.7 for a metal's p."}, "notes": ["Our DFT code projects the states on free atoms' orbitals, made orthogonal by Löwdin's method, and our own script averages over energy, so counts and shares are approximate.", "A shell's centre is the mean energy of the middle 80% of its filled states, over all its element's atoms, and its marks are the means around their 10% and 90% points. Its count includes its share of the bonds, so a formally empty shell has one too.", "Energies are from the Fermi level, and states are counted down to −12 eV, or −17 for Cr 3d and P 3p. A shell may have gaps between its marks, so its centre is a mean and needn't be a level. Weight in a distant band can pull a mark far out, and the centre too.", "Densities of states are of both spins, and are converged to about 5%, except beside narrow peaks and in dips. Those at the Fermi level are averaged over about 0.1 eV, so beside a steep edge they take in its tail.", "The rest of the states lies in shells that aren't named, such as most elements' outer s, or in no orbital, as between the atoms. Most metals' empty p shells aren't projected on, so their neighbours' counts and shares take in part of that weight.", "The remaining notes are on the crystal's structure and ground state.", "r²SCAN puts the magnetic metals Cr, Fe and Co too low in energy beside many of their compounds, so one that has been made can seem unstable, most of all where that element is among its competing phases.", "r²SCAN can give a metal moments that are too large, or that the real one lacks, and can choose the wrong order."], "structure": {"cell": {"a": 3.235, "b": 5.792, "c": 5.249}, "sites": [["Cr", "2a", 0, 0.0526, 0], ["Ni", "2b", 0.5, 0.4509, 0.001], ["P", "2a", 0, 0.3227, 0.3146], ["P", "2b", 0.5, 0.1822, 0.6889]], "relaxed_in": "r²SCAN", "starting_structure": "a calculated one, made by putting other elements into a structure from the Materials Project or the Crystallography Open Database and relaxing it with the learned potential PET-OMat"}, "values": {"filled_shells": {"Cr 3d": {"electrons_per_atom": 5.3, "centre_eV": -2.55, "lower_mark_eV": -6.5, "upper_mark_eV": -0.6}, "Ni 3d": {"electrons_per_atom": 8.8, "centre_eV": -2.94, "lower_mark_eV": -5.0, "upper_mark_eV": -1.3}, "P 3p": {"electrons_per_atom": 3.6, "centre_eV": -4.91, "lower_mark_eV": -8.2, "upper_mark_eV": -1.9}}, "states_at_the_fermi_level_per_eV_per_atom": 0.31, "mean_states_per_eV_per_atom_in_ranges_from_the_fermi_level": {"−1.5 to 0 eV": 0.59, "−0.3 to 0 eV": 0.34, "0 to 0.3 eV": 0.3, "0 to 1.5 eV": 0.51}, "shares_at_the_fermi_level_percent": {"Cr 3d": 45, "Ni 3d": 25, "P 3p": 22, "the rest": 9}, "states_at_the_fermi_level_per_eV_per_atom_of_its_element": {"Cr 3d": 0.55, "Ni 3d": 0.3, "P 3p": 0.13}}, "ground_state": {"method": "r²SCAN", "program": "our DFT code", "energy_above_hull_meV_per_atom": 44, "magnetic_order": "antiferromagnetic"}, "notes_on_the_results": {"notes": ["Within 1.5 eV of the Fermi level the density of states, per eV and atom and averaged over about 0.1 eV, is highest (1.06) at −1.20 eV. Within 1.5 eV of the Fermi level it is lowest (0.24) at +0.25 eV."]}, "run_times": {"this_property": ["Our DFT code, r²SCAN single point with density of states (16 atoms, 252 k-points, 1,560-point k-mesh for the density of states, spin-polarised): 87 s on 16 vCPUs (AMD EPYC)."]}}